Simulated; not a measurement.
{"formula": "AgInCr4Se8", "space_group": "F-43m", "property": "band gap and magnetic moments under pressure", "method": {"name": "r²SCAN, from cells of slightly less and more volume with the shape and atoms relaxed, at 0 K", "program": "dft", "known_error": "In our tests of r²SCAN on nine mostly stiff crystals without moments, the gap's dE/d ln V was on average 1.0 eV from the measured one and its dE/dP 7 meV per GPa, though a soft crystal's error per GPa can be many times that, and those tests say nothing of a magnet's slopes."}, "notes": ["The remaining notes are on the crystal's structure and ground state.", "r²SCAN can choose the wrong magnetic order, or give one to a crystal that really has none."], "caution": "Some of these results are doubtful; see the notes after them.", "values": {"gap_slope_with_pressure_meV_per_GPa": -10.6, "gap_slope_with_log_volume_eV": 0.76, "least_direct_gap_slope_with_log_volume_eV": 1.05, "log_moment_slope_with_log_volume": 0.49, "hydrostatic_bulk_modulus_GPa": 72.1}, "structure": {"cell": {"a": 10.78}, "sites": [["Ag", "4a", 0, 0, 0], ["In", "4c", 0.25, 0.25, 0.25], ["Cr", "16e", 0.6292, 0.6292, 0.6292], ["Se", "16e", 0.389, 0.389, 0.389], ["Se", "16e", 0.8613, 0.8613, 0.8613]], "relaxed_in": "r²SCAN", "starting_structure": "a calculated one from the Materials Project"}, "ground_state": {"method": "r²SCAN", "program": "dft", "energy_above_hull_meV_per_atom": 0, "band_gap_eV": 0.33, "magnetic_order": "ferromagnetic"}, "notes_on_the_results": {"notes": ["With 1% less and more volume (steps of 0.01 in ln V), and the shape and atoms relaxed, in the same magnetic order, the pressure changes by +0.74 and −0.70 GPa, which is a bulk modulus of 72.1 GPa.", "The r²SCAN gap changes by −9 meV when squeezed and by +6 meV when stretched, so dE/d ln V is 0.76 eV and dE/dP is −10.6 meV per GPa.", "The least direct gap changes by −12 meV when squeezed and by +9 meV when stretched, so its dE/d ln V is 1.05 eV and its dE/dP is −14.5 meV per GPa.", "The integral of the spin density's size, which is 1.04 μB per atom, changes by −0.49% when squeezed and by +0.50% when stretched, so d ln m/d ln V is 0.49. The net moment doesn't change.", "A slope of under 1 eV in the volume is within the method's error, so even its sign is unsure.", "The remaining notes are on the crystal's structure and ground state.", "The gap depends on the magnetic order: on the k-points of the final runs in r²SCAN, an order with opposed spins at +6.9 meV per Cr has a gap about 0.5 eV wider than the given order's.", "Without a U, the gap in r²SCAN of a compound with moments on an open d shell can be several times too narrow."]}, "run_times": {"this_property": ["r²SCAN relaxation in a fixed cell, 3 runs (14 atoms, 5×5×5 k-mesh, spin-polarised): from 27 s (3 steps) to 30 s (4 steps) on 16 vCPUs (AMD EPYC), summing to 84 s.", "r²SCAN single point with band energies, 3 runs (14 atoms, 5×5×5 k-mesh, bands at 9 k-points, spin-polarised): 33 to 35 s each on 4 vCPUs (AMD EPYC), summing to 1.7 min.", "Together these used 29 vCPU-minutes."]}}